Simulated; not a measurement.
{"formula": "TiNb3Al2C2", "space_group": "P3m1", "property": "orbital make-up of the electronic states", "method": {"name": "r²SCAN, with Löwdin's projections of the states", "program": "our DFT code", "known_error": "In our tests on 61 crystals, our DFT code and VASP agreed within 0.05 eV on a centre and 1 point on a share nine times in ten, but another choice of orbitals often changes a share by 10 to 60% of itself, and typically moves a centre by 0.1 eV, or by 0.3 for an early metal's d and 0.7 for a metal's p."}, "notes": ["Our DFT code projects the states on free atoms' orbitals, made orthogonal by Löwdin's method, and our own script averages over energy, so counts and shares are approximate.", "A shell's centre is the mean energy of the middle 80% of its filled states, over all its element's atoms, and its marks are the means around their 10% and 90% points. Its count includes its share of the bonds, so a formally empty shell has one too.", "Energies are from the Fermi level, and states are counted down to −17 eV. A shell may have gaps between its marks, so its centre is a mean and needn't be a level. Weight in a distant band can pull a mark far out, and the centre too.", "Densities of states are of both spins, and are converged to about 5%, except beside narrow peaks and in dips. Those at the Fermi level are averaged over about 0.1 eV, so beside a steep edge they take in its tail.", "The rest of the states lies in shells that aren't named, such as most elements' outer s, or in no orbital, as between the atoms. Most metals' empty p shells aren't projected on, so their neighbours' counts and shares take in part of that weight."], "values": {"filled_shells": {"Ti 3d": {"electrons_per_atom": 2.8, "centre_eV": -2.46, "lower_mark_eV": -6.3, "upper_mark_eV": -0.5}, "Nb 4d": {"electrons_per_atom": 4.1, "centre_eV": -3.11, "lower_mark_eV": null, "upper_mark_eV": -0.8}, "Al 3p": {"electrons_per_atom": 2.2, "centre_eV": -2.9, "lower_mark_eV": -6.6, "upper_mark_eV": -1.2}, "C 2p": {"electrons_per_atom": 3.2, "centre_eV": -4.35, "lower_mark_eV": -5.8, "upper_mark_eV": -2.7}}, "states_at_the_fermi_level_per_eV_per_atom": 0.38, "mean_states_per_eV_per_atom_in_ranges_from_the_fermi_level": {"−1.5 to 0 eV": 0.44, "−0.3 to 0 eV": 0.33, "0 to 0.3 eV": 0.38, "0 to 1.5 eV": 0.51}, "shares_at_the_fermi_level_percent": {"Nb 4d": 55, "Ti 3d": 27, "Al 3p": 10, "C 2p": 4, "the rest": 4}, "states_at_the_fermi_level_per_eV_per_atom_of_its_element": {"Ti 3d": 0.82, "Nb 4d": 0.56, "Al 3p": 0.15, "C 2p": 0.068}}, "structure": {"cell": {"a": 3.084, "c": 13.939}, "sites": [["Ti", "1a", 0, 0, 0], ["Nb", "1a", 0, 0, 0.3233], ["Nb", "1b", "1/3", "2/3", 0.5035], ["Nb", "1b", "1/3", "2/3", 0.8266], ["Al", "1a", 0, 0, 0.6648], ["Al", "1b", "1/3", "2/3", 0.1615], ["C", "1c", "2/3", "1/3", 0.4132], ["C", "1c", "2/3", "1/3", 0.9188]], "relaxed_in": "r²SCAN", "starting_structure": "a calculated one from the Materials Project"}, "ground_state": {"method": "r²SCAN", "program": "our DFT code", "energy_above_hull_meV_per_atom": 9, "magnetic_order": "none"}, "notes_on_the_results": {"notes": ["Part of Nb 4d lies far down, among the s bands, which pull its lower mark down to −7.4 eV, so that isn't given as a value.", "Within 1.5 eV of the Fermi level the density of states, per eV and atom and averaged over about 0.1 eV, is highest (0.90) at −1.30 eV. It stays above half of that from −2.63 to −1.02 eV, which reaches beyond those 1.5 eV. Within 1.5 eV of the Fermi level it is lowest (0.25) at −0.60 eV."]}, "run_times": {"this_property": ["Our DFT code, r²SCAN single point with density of states (8 atoms, 507 k-points, 2,880-point k-mesh for the density of states): 15 s on 16 vCPUs (AMD EPYC)."]}}